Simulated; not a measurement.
{"material": "Pnnm PtGe₂(101) on Pnnm CuSe₂(101)", "family": "joints between two conductors", "design": {"substrate": "CuSe2", "film": "PtGe2", "fit": 1}, "method": "One abrupt interface between two stoichiometric slabs in vacuum, at 0 K, with the film strained to the substrate. Indices are on the axes of each space group's standard setting. Each crystal was relaxed beforehand in r²SCAN+rVV10 in VASP. The learned potential PET-MAD ranked its faces and endings, and with D3 chose the arrangement, and but for magnetic metals and some other magnets set the film's thinning and inner displacements and each slab's far face, which DFT holds as they are. r²SCAN+rVV10 in our DFT code (PAW, 480 eV, dipole correction) relaxed up to 6 Å on each side of the interface, and the same atoms of each slab alone, for up to three pairs of endings. The values are those of the pair with the highest work of separation less the cost of its two cuts, which is the potential's less what the bare slabs gain in DFT.", "check_against_measurements": {"summary": "The works were compared with published values for 30 pairs. The 6 pairs of solid elements, whose values rest on estimated surface energies, were 0.27 J/m² off (root mean square), but the 24 of a metal on a carbide, nitride or boride, mostly measured as liquid drops and then raised by 28% (the median by which the solid metals' calculated surface energies exceed their liquids' measured surface tensions), were 1.3 J/m² too high on average, and their differences hardly beat predicting none (1.15 against 1.26 J/m²). The work functions of 41 faces, nearly all of elements, were 0.31 eV off, and 0.11 eV too low on average. Works between other compounds, and the distance, are unchecked. About a fifth of the library was added after this comparison: most of its magnets, ordered alloys and semimetals, every crystal of over 24 atoms, and those with Pr, Nd or a noble gas.", "properties": {"work of separation": {"bar": "missed, with an error in a change of 1.18 J/m², against a bar of 0.45 and 1.44 for predicting no change", "least_change_taken_as_resolved": "1.45 J/m²"}, "contact potential": {"bar": "missed, with an error in a change of 0.41 eV, against a bar of 0.30 and 0.82 for predicting no change", "least_change_taken_as_resolved": "0.45 eV"}}}, "warnings": ["Nothing tests how far the two crystals would react in time, or whether this interface could be grown. Other faces, endings or oxygen contents can give very different values."], "substrate": {"formula": "CuSe2", "space_group": "Pnnm", "lattice_lengths_A": [5.006, 6.195, 3.737], "face": "(101)", "cells_in_the_ending": 1, "outer_planes_before_relaxing": "Se₂, Cu₂ at 0.6 Å, Se₂ at 1.1 Å, Se₂ at 3.0 Å", "on_the_relaxed_bare_face": "each element's outermost atom lies at a depth of 0.0 Å for Se and 0.8 Å for Cu", "bare_work_function_eV": 5.21}, "film": {"formula": "PtGe2", "space_group": "Pnnm", "lattice_lengths_A": [5.759, 6.216, 2.939], "face": "(101)", "cells_in_the_ending": 1, "outer_planes_before_relaxing": "Ge₂, Pt₂ at 0.4 Å, Ge₂ at 0.9 Å, Ge₂ at 2.6 Å", "on_the_relaxed_bare_face": "each element's outermost atom lies at a depth of 0.0 Å for Ge and 0.1 Å for Pt", "note": "The lattice lengths are the unstrained crystal's, and the bare levels the strained film's.", "bare_work_function_eV": 4.42}, "fit": "1 cell of PtGe₂(101) on 1 of CuSe₂(101), with [010] along [010], in 38.7 Å² and 54 atoms; the film is strained by −0.3% and −3.4% in the plane and +1.7% along its normal", "values": {"work_of_separation_J_per_m2": 1.34, "shortest_distance_across_A": 2.52, "contact_potential_eV": -0.79}, "standard_errors": {}, "definitions": {"work_of_separation_J_per_m2": "The energy to part the interface into two relaxed slabs, with the film still strained.", "shortest_distance_across_A": "The shortest distance between an atom of the substrate and one of the film.", "contact_potential_eV": "The film's work function less the substrate's, on the bare faces that join."}, "search": ["the learned potential PET-MAD, with D3's dispersion, relaxed 32 placings, and has a work of separation of 1.32 J/m² for this one", "CuSe₂ ends, before relaxing and in one cell of its face, in Se₂, Cu₂ at 0.6 Å, Se₂ at 1.1 Å, Se₂ at 3.0 Å", "PtGe₂ ends, before relaxing and in one cell of its face, in Ge₂, Pt₂ at 0.4 Å, Ge₂ at 0.9 Å, Ge₂ at 2.6 Å"], "other_endings": [], "bonding": "shortest distance across 2.52 Å (Pt–Se, the film's atom first); contacts within 1.17 times their covalent radii and 0.7 Å of both atoms' shortest: Pt–Se 5.2 per nm² at 2.52 Å, Ge–Cu 5.2 per nm² at 2.63 Å", "structure": {"cell_A": [[6.195, 0.0, 0.0], [0.0, 6.247, 0.0], [0.0, 0.0, 38.4]], "symbols": "Se Se Cu Cu Se Se Se Se Cu Cu Se Se Se Se Cu Cu Se Se Se Se Cu Cu Se Se Ge Ge Pt Pt Ge Ge Ge Ge Pt Pt Ge Ge Ge Ge Pt Pt Ge Ge Ge Ge Pt Pt Ge Ge Ge Ge Pt Pt Ge Ge", "substrate_atoms": 24, "positions_from_the_learned_potential_A": [[2.35, 5.9, 7.36], [0.74, 2.77, 7.36], [0.12, 0.47, 8.13], [2.97, 3.6, 8.14], [3.84, 1.19, 8.37], [5.45, 4.31, 8.36], [2.35, 3.69, 10.5], [0.75, 0.56, 10.5], [6.15, 4.45, 10.9], [3.14, 1.33, 10.9], [3.83, 5.2, 11.52], [5.47, 2.07, 11.52], [2.38, 1.46, 13.41], [0.72, 4.59, 13.41], [0.02, 2.22, 13.98], [3.07, 5.34, 13.99], [3.82, 2.97, 14.49], [5.47, 6.09, 14.49], [2.37, 5.42, 16.46], [0.73, 2.29, 16.45], [0.07, 6.18, 16.94], [3.03, 3.06, 16.95], [3.88, 0.73, 17.47], [5.41, 3.85, 17.47], [5.39, 0.6, 31.03], [3.91, 3.73, 31.04], [3.12, 6.0, 30.9], [6.18, 2.88, 30.9], [0.86, 5.14, 30.55], [2.24, 2.02, 30.55], [5.41, 3.01, 28.58], [3.87, 6.14, 28.58], [3.09, 2.23, 28.12], [6.19, 5.36, 28.12], [0.81, 1.39, 27.65], [2.27, 4.51, 27.65], [5.4, 4.42, 25.92], [3.89, 1.3, 25.93], [3.09, 3.62, 25.44], [6.19, 0.49, 25.44], [0.79, 2.82, 24.96], [2.3, 5.94, 24.96], [5.41, 5.76, 23.23], [3.88, 2.64, 23.23], [3.09, 4.95, 22.82], [6.19, 1.82, 22.82], [0.79, 4.17, 22.15], [2.3, 1.05, 22.15], [5.39, 1.84, 20.46], [3.9, 4.97, 20.46], [3.09, 1.03, 19.82], [0.01, 4.15, 19.82], [0.77, 0.24, 19.43], [2.32, 3.37, 19.43]], "relaxed_positions_A": [[2.35, 5.9, 7.36], [0.74, 2.77, 7.36], [0.12, 0.47, 8.13], [2.97, 3.6, 8.14], [3.84, 1.19, 8.37], [5.45, 4.31, 8.36], [2.35, 3.69, 10.5], [0.75, 0.56, 10.5], [6.15, 4.45, 10.9], [3.14, 1.33, 10.9], [3.83, 5.2, 11.52], [5.47, 2.07, 11.52], [2.39, 1.47, 13.4], [0.7, 4.59, 13.4], [0.02, 2.23, 13.99], [3.08, 5.35, 13.99], [3.81, 2.99, 14.47], [5.48, 6.12, 14.47], [2.35, 5.44, 16.47], [0.74, 2.31, 16.47], [0.06, 6.21, 16.94], [3.04, 3.09, 16.94], [3.88, 0.77, 17.44], [5.41, 3.89, 17.44], [5.39, 0.63, 31.03], [3.91, 3.75, 31.04], [3.12, 6.03, 30.91], [6.18, 2.91, 30.91], [0.86, 5.17, 30.56], [2.24, 2.05, 30.55], [5.41, 3.04, 28.58], [3.88, 6.16, 28.58], [3.1, 2.26, 28.12], [6.19, 5.38, 28.12], [0.82, 1.42, 27.65], [2.28, 4.54, 27.66], [5.4, 4.45, 25.93], [3.89, 1.33, 25.93], [3.1, 3.65, 25.45], [6.19, 0.52, 25.44], [0.8, 2.84, 24.96], [2.3, 5.97, 24.96], [5.41, 5.74, 23.25], [3.87, 2.62, 23.25], [3.09, 4.93, 22.84], [6.2, 1.8, 22.84], [0.79, 4.15, 22.15], [2.3, 1.03, 22.15], [5.38, 1.81, 20.5], [3.91, 4.94, 20.5], [3.11, 1.0, 19.82], [-0.01, 4.12, 19.82], [0.79, 0.21, 19.45], [2.3, 3.33, 19.45]], "largest_force_eV_per_A": 0.012}, "notes_on_the_results": {"warnings": ["Alone, the slab of PtGe₂ has rearranged, moving an atom of Ge by 1.4 Å, much as in the joined cell. Its bare levels are that slab's, and the work is measured against it."]}, "run_times": ["structure search with the learned potential PET-MAD and D3 (54 atoms): 115 s on 16 vCPUs (AMD EPYC).", "r²SCAN+rVV10 relaxation of a slab in our DFT code, 3 runs (24 to 54 atoms): 49 to 177 s each on 16 vCPUs (Intel Xeon).", "r²SCAN+rVV10 single point of a slab in our DFT code, 3 runs (24 to 54 atoms): 40 to 138 s each on 16 vCPUs (Intel Xeon)."]}